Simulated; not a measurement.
{"formula": "BaAsSe2", "space_group": "C2", "property": "Raman spectrum", "method": {"name": "harmonic modes at Γ, from force constants by displacements in r²SCAN+rVV10, and Born charges and Raman tensors by perturbation theory in r²SCAN, with Placzek's formula for a powder's areas at 532 nm and 300 K, off resonance", "program": "The DFT code, with our own scripts for the modes, their symmetries and their areas", "known_error": "In our tests on 40 insulators, half of 110 measured Raman lines were met within 1.4%, and nine in ten within 7%; the line of largest area was the one that is measured strongest in 8 of 10 crystals (whose spectra we took from memory), and no efficiency was set against a measured one."}, "notes": ["Strongest means of largest area. Widths aren't calculated, and a narrow line may stand taller.", "Only a few kinds of bond are examined in naming a mode's motion, so it may also stretch others.", "Stability away from Γ wasn't calculated.", "The remaining notes are on the crystal's structure and ground state.", "The gap in r²SCAN+rVV10 is typically 20 to 30% too narrow, by our tests."], "caution": "Some of these results are doubtful; see the notes after them.", "values": {"lines_allowed_by_symmetry": 21, "strongest_line_cm-1": 228, "strongest_line_percent_of_area": 23, "strongest_line_efficiency_1e-9_per_cm_per_sr": 14000, "total_efficiency_1e-9_per_cm_per_sr": 59000, "lines": [{"frequency_cm-1": 41, "symmetry": "B", "area_percent_of_strongest": null, "kinetic_energy_and_motion": "Se 53%, As 34%; turns As₂Se₄ groups"}, {"frequency_cm-1": 45, "symmetry": "A", "area_percent_of_strongest": null, "kinetic_energy_and_motion": "Se 43%, Ba 40%, As 17%"}, {"frequency_cm-1": 54, "symmetry": "B", "area_percent_of_strongest": 5, "kinetic_energy_and_motion": "Ba 51%, Se 33%, As 17%"}, {"frequency_cm-1": 58, "symmetry": "A", "area_percent_of_strongest": 12, "kinetic_energy_and_motion": "Ba 68%, Se 28%"}, {"frequency_cm-1": 67, "symmetry": "B", "area_percent_of_strongest": 12, "kinetic_energy_and_motion": "Ba 62%, Se 26%"}, {"frequency_cm-1": 67, "symmetry": "A", "area_percent_of_strongest": 8, "kinetic_energy_and_motion": "Ba 78%, Se 17%"}, {"frequency_cm-1": 73, "symmetry": "A", "area_percent_of_strongest": 4, "kinetic_energy_and_motion": "Se 50%, Ba 35%"}, {"frequency_cm-1": 75, "symmetry": "B", "area_percent_of_strongest": 8, "kinetic_energy_and_motion": "Ba 48%, Se 40%"}, {"frequency_cm-1": 100, "symmetry": "B", "area_percent_of_strongest": "<1", "kinetic_energy_and_motion": "Se 86%; bends As₂Se₄ groups"}, {"frequency_cm-1": 108, "symmetry": "B", "area_percent_of_strongest": 35, "kinetic_energy_and_motion": "Se 69%, Ba 16%"}, {"frequency_cm-1": 114, "symmetry": "A", "area_percent_of_strongest": 21, "kinetic_energy_and_motion": "Se 90%; bends As₂Se₄ groups"}, {"frequency_cm-1": 125, "symmetry": "A", "area_percent_of_strongest": 86, "kinetic_energy_and_motion": "Se 69%, As 21%; bends As₂Se₄ groups"}, {"frequency_cm-1": 138, "symmetry": "A", "area_percent_of_strongest": 2, "kinetic_energy_and_motion": "Se 90%; bends As₂Se₄ groups"}, {"frequency_cm-1": 143, "symmetry": "B", "area_percent_of_strongest": 7, "kinetic_energy_and_motion": "Se 56%, As 27%, Ba 18%; bends As₂Se₄ groups"}, {"frequency_cm-1": 157, "symmetry": "A", "area_percent_of_strongest": 36, "kinetic_energy_and_motion": "Se 78%, Ba 19%; bends As₂Se₄ groups"}, {"frequency_cm-1": 162, "symmetry": "B", "area_percent_of_strongest": 25, "kinetic_energy_and_motion": "Se 68%, As 20%; bends As₂Se₄ groups"}, {"frequency_cm-1": 228, "symmetry": "A", "area_percent_of_strongest": 100, "kinetic_energy_and_motion": "As 58%, Se 42%; stretches As–Se"}, {"frequency_cm-1": 237, "symmetry": "B", "area_percent_of_strongest": 22, "kinetic_energy_and_motion": "As 55%, Se 45%; stretches As–Se"}, {"frequency_cm-1": 239, "symmetry": "A", "area_percent_of_strongest": 39, "kinetic_energy_and_motion": "As 77%, Se 23%; stretches As–As"}, {"frequency_cm-1": 252, "symmetry": "B", "area_percent_of_strongest": 3, "kinetic_energy_and_motion": "As 60%, Se 40%; stretches As–Se"}, {"frequency_cm-1": 257, "symmetry": "A", "area_percent_of_strongest": 9, "kinetic_energy_and_motion": "As 71%, Se 29%; stretches As–Se"}], "optical_modes_by_where_symmetry_allows_them": {"Raman and infrared": "11A + 10B"}, "mean_electronic_permittivity": 7.03}, "structure": {"cell": {"a": 12.463, "b": 6.481, "c": 6.125, "beta": 91.24}, "sites": [["Ba", "4c", 0.1818, 0, 0.2499], ["As", "4c", 0.0172, 0.5357, 0.6987], ["Se", "4c", 0.0799, 0.879, 0.7483], ["Se", "4c", 0.1743, 0.5029, 0.2437]], "relaxed_in": "r²SCAN+rVV10", "starting_structure": "a calculated one from the Alexandria database"}, "ground_state": {"method": "r²SCAN+rVV10", "program": "dft", "energy_above_hull_meV_per_atom": 77, "magnetic_order": "none"}, "notes_on_the_results": {"notes": ["Its lines under 50 cm⁻¹ aren't counted among the strongest, in the shares or in the efficiencies. They lie close to the laser's own line, and their areas go nearly as the inverse square of an unsure frequency. As calculated, and in percent of the strongest line above 50 cm⁻¹, those areas are 2 at 41 and 6 at 45 cm⁻¹.", "The line at 125 cm⁻¹ is 86% as strong as the strongest, so a small error could make them change places.", "In the vibration at 228 cm⁻¹, with the largest move of an atom taken as 0.1 Å, the first-order changes of length include −0.04 to +0.17 Å for As–Se (2.38 to 2.43 Å long, and changing most at 2.43), −0.08 Å for As–As (2.46 Å long) and −0.06 to +0.01 Å for Ba–Se (3.22 to 3.85 Å long, and changing most at 3.55).", "For the three strongest lines above 50 cm⁻¹, the sites with at least 15% of the kinetic energy are: As (58%) and Se2 (41%) in the A line at 228 cm⁻¹; Se2 (37%), Se1 (32%) and As (21%) in the A line at 125 cm⁻¹; As (77%) and Se1 (18%) in the A line at 239 cm⁻¹. An element's sites are numbered in the structure's order.", "With a least direct gap of only 1.50 eV in r²SCAN+rVV10, the Raman strengths are rough, and in our test a gap of 1.2 eV gave ZnO the wrong strongest line. They grow fast as a gap narrows, so any error in the gap shows in them, and a laser of 2.33 eV that is near the real gap, or above it, gives other strengths, by resonance.", "Polar modes are given at their transverse frequencies, with only the Raman area that is scattered within about 15 cm⁻¹ of those. Their longitudinal and oblique waves scatter at other frequencies, up to 265 cm⁻¹, and are left out of the lines, the total and the shares."]}, "run_times": {"this_property": ["r²SCAN+rVV10 finite-difference Γ-point phonons with their ground state (8 atoms, 72 k-points): 74 s on 16 vCPUs (AMD EPYC).", "r²SCAN DFPT permittivity and Born charges with their ground state (8 atoms, 72 k-points, 8×8×8 k-mesh for the density and further k-points of its own for the field's response): 2.8 min on 16 vCPUs (AMD EPYC).", "r²SCAN DFPT Raman tensors and χ⁽²⁾ with their ground state (8 atoms, 4×4×4 k-mesh, 7×7×7 k-mesh for the density and further k-points of its own for the field's response): 8.0 min on 16 vCPUs (Intel Xeon).", "Together these used 3.2 vCPU-hours."]}}